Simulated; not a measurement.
{"formula": "TmFeO3", "space_group": "Pnma", "property": "the electronic and static permittivities, Born charges and optical vibrations at Γ", "method": {"name": "the dielectric response, starting from the crystal as relaxed in r²SCANh", "program": "our DFT code", "run_in": "r²SCAN, with HSE06's ε∞", "as_run": ["A magnet's response isn't set up here in r²SCANh, so the crystal was relaxed again in r²SCAN. Its cell is then 0.4% larger, and its gap on the k-mesh is 1.70 eV."], "in_general": "Perturbation theory gives the electronic permittivity and, except in most magnets, the Born charges. Where it can't take the ground state's functional, another stands in. Harmonic vibrations give the ions' part. Against measurements, r²SCAN's electronic permittivity was typically 5% off (HSE06's 2%), at worst 31% high or 66% low, and the top frequency 3%. Across 120 crystals, r²SCAN's static permittivity was typically 4% off below 20, and 21% above. Our DFT code gives the electrons' response and force constants. A repeat uses VASP. Our own scripts take slopes where runs give only forces or Berry phases, impose symmetry and sum rules, find the modes, and apply Gonze and Lee's formulas.", "caveats": ["Our DFT code calculated the vibrations at Γ and the Born charges in r²SCAN, from the forces and the Berry phases with atoms moved, for the relaxed crystal, in its magnetic order. Perturbation theory here doesn't take that functional with spin, so the electronic permittivity is HSE06's, on the same structure. In our tests HSE06's electronic permittivity was 5% below the measured one in MnO, and 7 to 25% below PBEsol+U's in four oxides.", "Our PAW files hold the 4f electrons of Tm in the core, as those of a trivalent ion, so its 4f moments and levels are left out unless a method treats that shell by name."]}, "notes": ["A magnet's response isn't set up here in r²SCANh, so the crystal was relaxed again in r²SCAN. Its cell is then 0.4% larger, and its gap on the k-mesh is 1.70 eV.", "Our DFT code calculated the vibrations at Γ and the Born charges in r²SCAN, from the forces and the Berry phases with atoms moved, for the relaxed crystal, in its magnetic order. Perturbation theory here doesn't take that functional with spin, so the electronic permittivity is HSE06's, on the same structure. In our tests HSE06's electronic permittivity was 5% below the measured one in MnO, and 7 to 25% below PBEsol+U's in four oxides."], "values": {"electronic_permittivity": "4.93 (in HSE06, on the structure from r²SCAN)", "static_permittivity": 28.4, "refractive_index": "2.221 (in HSE06, on the structure from r²SCAN)", "birefringence": "0.059 (in HSE06, on the structure from r²SCAN)", "lowest_optical_vibration_at_Γ_in_cm⁻¹": "70 (in r²SCAN)", "highest_vibration_at_Γ_without_the_longitudinal_shift_in_cm⁻¹": "631 (in r²SCAN)", "highest_vibration_at_Γ_with_the_longitudinal_shift_in_cm⁻¹": 698}, "structure": {"cell": {"a": 5.542, "b": 7.536, "c": 5.188}, "sites": [["Tm", "4c", 0.0728, 0.25, 0.4783], ["Fe", "4a", 0, 0, 0], ["O", "4c", 0.4541, 0.25, 0.6215], ["O", "8d", 0.1932, 0.5618, 0.69]], "relaxed_in": "r²SCANh", "starting_structure": "a measured one from the Crystallography Open Database"}, "notes_on_the_results": {"notes": ["Electronic permittivity ε∞, with the ions held: 5.07 along a, 4.81 along b and 4.93 along c, with a mean of 4.93. Well below the gap and above the vibrations, the mean gives a refractive index of 2.221, and the birefringence is 0.059.", "Born charges in e, as means over directions: Tm +3.80 (principal values +3.53, +3.69 and +4.16), Fe +4.30, O1 −2.71 (principal values −3.34, −2.81 and −1.96), O2 −2.70 (principal values −3.54, −2.39 and −2.15).", "Static permittivity, with the ions free and the cell held: 26.3 along a, 31.7 along b and 27.2 along c, with a mean of 28.4. Of the 23.5 that the ions add to the mean, 4.41 comes from the vibration at 144 cm⁻¹ (kinetic energy 59% O, 26% Tm and 14% Fe), 3.31 from that at 232 cm⁻¹ (57% O and 38% Fe) and 3.22 from that at 240 cm⁻¹ (69% Fe and 28% O). The lowest vibration that adds 0.1 or more is at 109 cm⁻¹ (79% Tm and 18% Fe), and adds 0.15. The polar vibrations' mean frequency, weighted by what each adds and taken over inverse squares, is 213 cm⁻¹.", "Optical vibrations at Γ, without the longitudinal shift, run from 70 to 631 cm⁻¹, and number 57. The lowest one's kinetic energy is 77% Tm and 14% O, and the highest one's 100% O. With the field that a long polar wave brings, the highest frequency in any direction is 698 cm⁻¹, and that vibration's kinetic energy is 81% O and 15% Fe.", "For comparison, the crystal was relaxed again and calculated wholly in PBEsol, with a U of 3.5 eV on Fe. Its volume there is 0.2% smaller. That gives a mean electronic permittivity of 6.37 and a static one of 26.9, with the lowest vibration at 67 cm⁻¹."]}, "run_times": {"this_calculation": ["Our DFT code, r²SCAN single point (20 atoms, 54 k-points, spin-polarised): 43 s on 4 vCPUs (Intel Xeon).", "Our DFT code, r²SCAN single point (20 atoms, 200 k-points, spin-polarised): 27 s on 16 vCPUs (Intel Xeon).", "Our DFT code, r²SCAN relaxation (20 atoms, 54 k-points, spin-polarised, 6 steps): 20 s on 16 vCPUs (AMD EPYC).", "Our DFT code, r²SCAN single point with band energies, 2 runs (20 atoms, 200 k-points, spin-polarised): 13 s (bands at 10 k-points) and 25 s (bands at 101 k-points) on 16 vCPUs (AMD EPYC).", "Our DFT code, r²SCAN finite-difference Γ-point phonons with their ground state (20 atoms, 72 k-points, spin-polarised): 20 min on 16 vCPUs (Intel Xeon).", "Our DFT code, r²SCAN single point with Berry-phase polarisation, 18 runs (20 atoms, 144 k-points, spin-polarised): 68 s to 3.6 min each on 16 vCPUs, summing to 31 min.", "Our DFT code, HSE06 single point (20 atoms, 24 k-points, spin-polarised): 2.2 min on 16 vCPUs (Intel Xeon).", "Our DFT code, HSE06 DFPT permittivity and Born charges with their ground state (20 atoms, 24 k-points, spin-polarised): 5.3 min on 32 vCPUs (AMD EPYC).", "Our DFT code, PBEsol+U single point (20 atoms, 54 k-points, spin-polarised): 29 s on 4 vCPUs (Intel Xeon).", "Our DFT code, PBEsol+U single point (20 atoms, 200 k-points, spin-polarised): 16 s on 16 vCPUs (AMD EPYC).", "Our DFT code, PBEsol+U relaxation (20 atoms, 54 k-points, spin-polarised, 6 steps): 40 s on 16 vCPUs (AMD EPYC).", "Our DFT code, PBEsol+U single point with band energies, 2 runs (20 atoms, 200 k-points, spin-polarised): 19 s (bands at 20 k-points) and 24 s (bands at 101 k-points) on 16 vCPUs (AMD EPYC).", "Our DFT code, PBEsol+U DFPT Γ-point phonons, permittivity and Born charges with their ground state (20 atoms, 72 k-points, 288-point k-mesh for the field's response in a reduced basis, spin-polarised): 17 min on 16 vCPUs (AMD EPYC).", "Together these used 23 vCPU-hours."]}}